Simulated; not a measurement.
{"formula": "Cu2FeO2(BO3)", "space_group": "P2_1/c", "property": "orbital make-up of the electronic states", "method": {"name": "r²SCAN+U (U = 3 eV on Cu and 2.5 eV on Fe), with Löwdin's projections of the states", "program": "our DFT code", "known_error": "In our tests on eleven compounds of Cr to Ni, VASP's U, which acts on other orbitals than our DFT code's, gave the d states 1 to 9 points more of the valence edge, in one made the lowest empty state another band's, and moved the d states' centre up by up to 0.4 eV and the anion's p down by up to 0.6 in the five where those were compared, while another choice of orbitals often changes a share by 10 to 60% of itself."}, "notes": ["Our DFT code projects the states on free atoms' orbitals, made orthogonal by Löwdin's method, and our own script averages over energy, so counts and shares are approximate.", "A shell's centre is the mean energy of the middle 80% of its filled states, over all its element's atoms, and its marks are the means around their 10% and 90% points. Its count includes its share of the bonds, so a formally empty shell has one too.", "What a shell has below the lowest energy that is counted, as in the 2s bands of N, O and F, is left out, so its count can be short.", "Energies are from the valence-band top, and states are counted down to −12 eV. A shell may have gaps between its marks, so its centre is a mean and needn't be a level. Weight in a distant band can pull a mark far out, and the centre too.", "The U lowers the filled states of the shell that it acts on and raises the empty ones, so these figures depend on its size.", "The shares of the highest filled and the lowest empty state are means over any states that are degenerate with them. Those within 0.3 eV can differ, since a flatter band nearby can outweigh that state.", "The rest of the states lies in shells that aren't named, such as most elements' outer s, or in no orbital, as between the atoms. Most metals' empty p shells aren't projected on, so their neighbours' counts and shares take in part of that weight.", "The remaining notes are on the crystal's structure and ground state.", "A non-collinear magnetic order, of which none was calculated, may be lower.", "In our tests on ten oxides and oxychlorides of divalent Cu, the gap in r²SCAN with a U missed measured ones by 0.4 eV on average, and was from 1.0 too narrow to 0.4 too wide.", "r²SCAN+U can choose the wrong magnetic order, or give one to a crystal that really has none.", "Where Cu is beyond divalent, the gap and the moments can be false: r²SCAN with a U gave both to LaCuO₃, whose films are paramagnetic metals (Wang et al., arXiv:2504.07369, 2025)."], "caution": "The crystal's structure or ground state is in some doubt; see the notes after the results.", "structure": {"cell": {"a": 3.084, "b": 12.074, "c": 9.545, "beta": 96.68}, "sites": [["Cu", "2a", 0, 0, 0], ["Cu", "2d", 0.5, 0, 0.5], ["Cu", "4e", 0.0622, 0.2211, 0.4879], ["Fe", "4e", 0.43, 0.6193, 0.2681], ["B", "4e", 0.4527, 0.6326, 0.7365], ["O", "4e", 0.0201, 0.1458, 0.097], ["O", "4e", 0.1077, 0.0882, 0.3691], ["O", "4e", 0.3671, 0.7325, 0.6712], ["O", "4e", 0.4599, 0.5377, 0.6572], ["O", "4e", 0.4629, 0.1304, 0.6194]], "relaxed_in": "r²SCAN+U (U = 3 eV on Cu and 2.5 eV on Fe)", "starting_structure": "a calculated one from the Materials Project"}, "values": {"filled_shells": {"Cu 3d": {"electrons_per_atom": 9.2, "centre_eV": -3.64, "lower_mark_eV": -5.9, "upper_mark_eV": -1.7}, "Fe 3d": {"electrons_per_atom": 5.6, "centre_eV": -6.2, "lower_mark_eV": -7.6, "upper_mark_eV": -2.3}, "B 2p": {"electrons_per_atom": 1.0, "centre_eV": -5.52, "lower_mark_eV": -7.4, "upper_mark_eV": -2.6}, "O 2p": {"electrons_per_atom": 5.1, "centre_eV": -3.71, "lower_mark_eV": -7.2, "upper_mark_eV": -1.0}}, "shares_within_0.3_eV_of_the_valence_band_top_percent": {"O 2p": 72, "Cu 3d": 16, "Fe 3d": 9, "the rest": 3}, "shares_within_0.3_eV_of_the_conduction_band_bottom_percent": {"Cu 3d": 57, "O 2p": 21, "Fe 3d": 16, "B 2p": 1, "the rest": 4}, "shares_of_the_highest_filled_state_percent": {"O 2p": 73, "Cu 3d": 16, "Fe 3d": 8, "the rest": 3}, "shares_of_the_lowest_empty_state_percent": {"Cu 3d": 62, "O 2p": 19, "Fe 3d": 12, "B 2p": 1, "the rest": 5}}, "ground_state": {"method": "r²SCAN+U", "program": "our DFT code", "energy_above_hull_meV_per_atom": 19, "magnetic_order": "antiferromagnetic"}, "notes_on_the_results": {"notes": ["The remaining notes are on the crystal's structure and ground state.", "In its magnetic order, a distortion shifts atoms by up to 0.02 Å, which is averaged out in the structure that is given.", "The electrons with a U may settle in several states, and this is the lowest that a search found in this cell."]}, "run_times": {"this_property": ["Our DFT code, r²SCAN+U single point with density of states (72 atoms, 36 k-points, 270-point k-mesh for the density of states, spin-polarised): 26 min on 16 vCPUs (AMD EPYC)."]}}